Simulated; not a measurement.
{"formula": "V5Sn", "space_group": "Cmmm", "property": "vacancy", "of": {"defect": "V vacancy", "site": ["V", "2a", 0, 0, 0], "charge": 0}, "method": {"name": "r²SCAN supercell, relaxed in a fixed cell", "program": "dft", "known_error": "In 25 pure metals the vacancy's energy was 0.3 eV from the measured one on average and up to 1.1 eV off; no alloy or metallic compound was checked, and of magnetic compounds only two oxides, whose O vacancies were 0.3 and 0.9 eV too high."}, "notes": ["It is in an antiferromagnetic supercell of 60 atoms that repeats every 9.6 Å.", "An element's sites are numbered in the order in which the structure lists them.", "The values leave out spin–orbit coupling."], "caution": "Some of these results are doubtful; see the notes after them.", "structure": {"cell": {"a": 4.355, "b": 12.629, "c": 3.191}, "sites": [["V", "2a", 0, 0, 0], ["V", "4i", 0, 0.319, 0], ["V", "4j", 0, 0.163, 0.5], ["Sn", "2c", 0.5, 0, 0.5]], "relaxed_in": "r²SCAN", "starting_structure": "a calculated one from the Alexandria database"}, "values": {"formation_energy_with_its_atom_put_in_its_element_eV": 1.06, "the_same_with_no_atom_moved_eV": 1.45, "element_as": "bcc V (space group Im-3m)", "change_of_net_moment_muB": 1.8}, "ground_state": {"method": "r²SCAN", "program": "dft", "energy_above_hull_meV_per_atom": 37, "magnetic_order": "antiferromagnetic"}, "notes_on_the_results": {"notes": ["Of the sites that DFT relaxed, the cheapest is V1.", "Relaxing moves the nearest atoms: 4 V by 0.02 Å outwards; 4 Sn by 0.14 Å inwards on average.", "A learned potential (PET-OMat) gave DFT its first guess, and found no other low minimum by pushing the atoms around this vacancy. Further sites were relaxed only with that potential, which puts V3 and V2 higher, though it can misrank them.", "The crystal lies above a mixture that has elemental V, so V's chemical potential in it may be above the element's, which would raise the energy by as much.", "The remaining notes are on the crystal's structure and ground state.", "DFT often gives a metal weak moments that the real one lacks, so this one's may not be real."]}, "run_times": {"this_property": ["The learned potential PET-OMat, relaxations of a supercell with a vacancy (59 atoms, 3 defect positions): 22 s on 16 vCPUs (AMD EPYC).", "r²SCAN relaxation in a fixed cell, 2 runs (18 k-points, spin-polarised, 4 steps): 74 s (59 atoms) and 76 s (60 atoms) on 16 vCPUs (AMD EPYC).", "r²SCAN single point, 3 runs (spin-polarised): from 43 s (59 atoms, 18 k-points) to 5.7 min (59 atoms, 175 k-points) on 16 vCPUs (AMD EPYC), summing to 8.3 min.", "r²SCAN single point (12 atoms, 90 k-points, spin-polarised): 35 s on 4 vCPUs (Intel Xeon).", "Together these used 3.0 vCPU-hours.", "Its runs, timed or not, include those on the perfect crystal, but not any shared ones behind its element's energy."]}}